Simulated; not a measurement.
{"title": "HCl breaking its H–Cl bond, on bare Nb(110)", "sort": "an etchant's dissociation", "process": "chemical etching, by neutral molecules or atoms in a vacuum, with no ions, light or solvent", "equation": "the surface + HCl(g) → Cl (on 3 Nb) + H (on 3 Nb)", "notation": "A star marks an atom that is bound to the rest of the solid, a dot a dangling bond, and (g) one molecule or atom in the gas.", "surface": "bare Nb(110).", "molecules": ["HCl, hydrogen chloride"], "series": [{"series": "A molecule breaks one of its bonds on a bare surface (the surface: bare Nb(110))", "what_changes": "the etchant", "here": "HCl"}, {"series": "A molecule breaks one of its bonds on a bare surface (the etchant: HCl)", "what_changes": "the surface and its site", "here": "bare Nb(110)"}], "method": {"slab": "The slab was cut from the bulk crystal, with 4 atomic layers. The lowest 2 are held at the bulk's places. For this record DFT relaxed all but the 32 held atoms of the slab's 64 (Nb₆₄), in a periodic cell of 11.41 by 11.41 Å at 109° (1.23 nm²) that is 25 Å high.", "dft": "Plane-wave PAW DFT, with a cutoff of 510 eV (around which the plane waves fade out), a 3×3 mesh of k-points centred on Γ, Gaussian smearing of 0.2 eV and a dipole correction. Each gas is one molecule in a box, at the same cutoff. Structures were converged on r²SCAN+rVV10's own forces, to 0.03 eV/Å unless a doubt says otherwise, by our optimiser, in which a learned potential only chooses the next point. Each energy is then a single point with a search for lower electronic states, magnetic ones included. The values in rev-vdW-DF2 and RPBE are such single points on r²SCAN+rVV10's structures, and not those methods' own minima or saddles. RPBE has no dispersion term, so can put a state that dispersion binds, as it does a large adsorbed molecule, far too high.", "search": "Paths were searched with the potential PET-MAD (PET-MAD-S 1.6, learned from r²SCAN without spin), with D3(BJ) added. From 2 choices of reacting atoms it relaxed 80 poses with the bonds half made, tried to climb from 10 of them to saddles, and drove the bonds from 10 other starts, and found 10 paths, repeats included. One of the lowest paths was then tried in DFT. A lower path, or another reaction altogether, may exist. Any barrier between the gas and the path's start wasn't searched for in DFT. Beside those counts, a second search from 32 new starts, with another learned potential, offered DFT no further path. The lowest product was sought from poses of the whole gas, and then by 359 relaxations in another learned potential, with the fragments set down at random sites or as in like cases' products. DFT relaxed 3 of the forms that those searches gave. The times that are listed leave out those searches' runs on the potentials.", "zero_point_terms": "They are harmonic, from the vibrations of 4 atoms at and around the reacting bonds, with all the others held."}, "known_errors": ["This sort of step hasn't been checked against measurements. Where 17 saddles from the same search were set against experiments, mostly for small molecules on silicon and metals, r²SCAN+rVV10's energy from the gas was off by 0.38 eV on average (70% of their mean size), and too low in 16. In a related check of 14 measured bonds of H, O, Cl and I atoms to metals, r²SCAN+rVV10 overbound by a mean 12% (28% in the four with a halogen), where RPBE erred by 5%.", "In a random 44 steps with a whole barrier, a harder search from another seed moved that by a mean 0.04 eV (3%), and lowered no highest saddle by over 0.05 eV, but in two it found only a barrier 0.3 or 0.5 eV (5 or 48%) higher. Of eight with a partial or stray path, it lowered one by 1.05 eV (75% of those barriers' mean). Of 11 with no barrier, it gave a saddle in one. ", "Energies are electronic ones, extrapolated to no smearing, with no zero-point, thermal or entropy terms and no spin–orbit coupling. They hold for this slab and coverage, and the slab's size wasn't varied for this case."], "reacting_bonds": {"mechanism_searched": "One H–Cl bond parts. The halves were drawn towards open atoms of the surface, but are free to end anywhere, or to part further.", "site_and_mechanism": "with Cl drawn to Nb and H to Nb", "bonds_to_break": ["Cl65–H66"], "pairs_that_the_search_drew_together": ["Nb49–Cl65", "Nb54–H66"]}, "outcome": "No barrier was found along this path. DFT followed it downhill to the reacted state. It starts 0.18 eV below the reactants apart, with the gas's nearest atom 3.4 Å from one of the surface's. The lowest product found is another form of Cl (on 3 Nb) + H (on 3 Nb).", "values": [{"quantity": "barrier from the path's start to its end", "definition": "No saddle was found, in r²SCAN+rVV10. The other methods didn't test that.", "eV": {"r²SCAN+rVV10": 0.0}}, {"quantity": "reaction energy", "definition": "The energy of the path's end less that of the reactants apart. It's negative where the step releases energy. The product is the minimum in which this path ends, and may not be the lowest.", "eV": {"r²SCAN+rVV10": -3.8, "rev-vdW-DF2": -3.4, "RPBE": -2.78}, "agreement": "The slab's 2 methods with dispersion agree on the sign, and span 0.40 eV, or 11% of r²SCAN+rVV10's value. RPBE, without dispersion, has the same sign as r²SCAN+rVV10.", "zero_point_term_to_add_eV": {"r²SCAN+rVV10": 0.04}}, {"quantity": "reaction energy to the lowest product found", "definition": "The energy of the same bond's splitting, to the lowest product of a separate search over sites and conformers, which a learned potential proposed and DFT relaxed. No path to that product was calculated. This case's series take this value. In it Cl65 is bonded to Nb49, Nb54 and Nb50; H66 is bonded to Nb62, Nb50 and Nb61.", "eV": {"r²SCAN+rVV10": -3.89, "rev-vdW-DF2": -3.47, "RPBE": -2.86}, "agreement": "The slab's 2 methods with dispersion agree on the sign, and span 0.42 eV, or 11% of r²SCAN+rVV10's value. RPBE, without dispersion, has the same sign as r²SCAN+rVV10."}], "states": {"about": "All of these are r²SCAN+rVV10's, unless a key names another method. An atom's number is its place in the cell, and a bonded neighbour is any atom within about 1.3 times the sum of the covalent radii, which at a saddle can be a mere contact. Energies count from the surface before the step, with any arriving gas far away. Stiff vibrations are the harmonic ones above 1300 cm⁻¹, of the atoms around the reacting bonds alone. Where a molecule has no bound empty level, its LUMO is a state of its box. A d band's centre is taken from 10 eV below the Fermi level to 5 eV above. The dipole is the whole cell's, and is positive where its positive end is on top.", "in_order": [{"state": "the surface before the step", "is": "a minimum", "bonded_neighbours_Å": {"Nb49": "10 Nb at 2.77 to 3.29", "Nb54": "10 Nb at 2.77 to 3.29"}, "bader_charges_e": {"Nb49": -0.11, "Nb54": -0.11}, "work_function_eV": 4.67, "d_band_centres_from_the_fermi_level_eV": {"Nb49": 0.74, "Nb54": 0.74}, "dipole_e_Å": 0.04}, {"state": "the arriving gas", "is": "a molecule of HCl", "lengths_Å": {"Cl65–H66": 1.28}, "stiff_vibrations_per_cm": [2972], "bonded_neighbours_Å": {"Cl65": "H66 1.28", "H66": "Cl65 1.28"}, "bader_charges_e": {"Cl65": -0.29, "H66": 0.29}, "homo_lumo_gap_eV": {"r²SCAN+rVV10": 7.77}}, {"state": "the path's start", "is": "no minimum, but the point from which DFT's free relaxation began, as the potential's search placed it", "energy_eV": -0.18, "lengths_Å": {"Cl65–H66": 1.29, "Nb49–Cl65": 4.66, "Nb54–H66": 3.39}}, {"state": "the path's end", "is": "a minimum", "energy_eV": -3.8, "lengths_Å": {"Cl65–H66": 3.05, "Nb49–Cl65": 3.59, "Nb54–H66": 2.01}, "bonded_neighbours_Å": {"Nb49": "H66 2.07, 10 Nb at 2.76 to 3.31", "Nb54": "H66 2.01, 10 Nb at 2.77 to 3.29", "Cl65": "Nb61 2.54, Nb50 2.58, Nb62 2.60", "H66": "Nb54 2.01, Nb50 2.03, Nb49 2.07"}, "bader_charges_e": {"Nb49": 0.16, "Nb54": 0.12, "Cl65": -0.72, "H66": -0.6, "sum over the atoms from the gas": -1.32}, "work_function_eV": 4.59, "dipole_e_Å": 0.08, "other_bonds_since_the_reactants": "Nb49–H66, Nb50–Cl65, Nb50–H66, Nb61–Cl65 and Nb62–Cl65 formed"}]}, "structures": {"about": "Positions in Å of the reacting groups and the atoms that hold them, with the vacuum along +z. The minima and saddles are r²SCAN+rVV10's. The slab is periodic in its plane, so two bonded atoms may be printed a cell apart.", "the path's start": "Nb49 3.82 5.38 12.91; Nb50 2.86 8.07 12.90; Nb54 5.71 8.07 12.90; Nb61 0.95 5.38 12.90; Nb62 0.00 8.07 12.90; Cl65 4.88 6.80 17.21; H66 5.27 6.74 15.98", "the path's end": "Nb49 3.91 5.33 12.93; Nb50 2.86 8.11 12.97; Nb54 5.71 8.06 12.92; Nb61 0.94 5.32 12.96; Nb62 -0.12 8.15 12.95; Cl65 1.36 7.04 14.79; H66 4.29 7.08 13.96"}, "run_times": ["search for the step's paths with the learned potential PET-MAD and D3(BJ) (66 atoms): 179 s on 16 vCPUs (Intel Xeon).", "starts for a second search with the learned potential PET-MAD and D3(BJ) (66 atoms): 178 s on 8 vCPUs (AMD EPYC).", "searches for saddles and their ends with a learned potential, and not DFT (66 atoms): 9 s on one shared H100.", "r²SCAN+rVV10 relaxation, with the learned potential PET-MAD choosing the steps, 4 runs (64 to 66 atoms): 93 to 207 s each on 16 vCPUs (AMD EPYC, AMD EPYC 9755, Intel Xeon 6975P-C).", "r²SCAN+rVV10 single point, with a search for lower electronic states, 6 runs (64 to 66 atoms): 972 to 2,581 s each on 16 vCPUs (AMD EPYC 9755, Intel Xeon, Intel Xeon 6975P-C).", "r²SCAN+rVV10 relaxation of a molecule in the DFT code, with the learned potential PET-MAD choosing the steps (2 atoms): 11 s on 8 vCPUs (AMD EPYC).", "r²SCAN+rVV10 single point of a molecule in the DFT code, with a search for lower electronic states (2 atoms): 14 s on 8 vCPUs (AMD EPYC).", "r²SCAN+rVV10 search for saddles and their ends in the DFT code, with the learned potential PET-MAD choosing the steps (66 atoms): 808 s on 16 vCPUs (Intel Xeon).", "rev-vdW-DF2 single point, with a search for lower electronic states, 3 runs (64 to 66 atoms): 268 to 1,306 s each on 16 vCPUs (AMD EPYC, AMD EPYC 9755, Intel Xeon).", "RPBE single point, with a search for lower electronic states, 3 runs (64 to 66 atoms): 283 to 598 s each on 16 vCPUs (AMD EPYC, Intel Xeon, Intel Xeon 6975P-C).", "rev-vdW-DF2 single point of a molecule in the DFT code, with a search for lower electronic states (2 atoms): 8 s on 8 vCPUs (AMD EPYC).", "RPBE single point of a molecule in the DFT code, with a search for lower electronic states (2 atoms): 5 s on 8 vCPUs (AMD EPYC).", "r²SCAN+rVV10 force constants by finite differences in the DFT code, 2 runs (64 to 66 atoms): 462 to 580 s each on 16 vCPUs (AMD EPYC, Intel Xeon).", "r²SCAN+rVV10 force constants by finite differences in the DFT code (2 atoms): 21 s on 8 vCPUs (AMD EPYC)."]}